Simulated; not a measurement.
{"title": "an adsorbed TiI₃ taking I from the terrace, and leaving as TiI₄, on Ti(0001) with 4 I on the cell's terrace", "sort": "a metal adatom's uptake of a ligand, and its desorption", "process": "chemical etching, by neutral molecules or atoms in a vacuum, with no ions, light or solvent", "equation": "*TiI₃ + *I → TiI₄(g)", "notation": "A star marks an atom or group that is bound to the metal, and (g) one molecule in the gas. The adatom is written with every ligand that touches it, whether or not that also touches the terrace.", "surface": "Ti(0001), with one Ti adatom as *TiI₃, and 4 further I on the terrace in each cell (3.4 per nm²). A learned potential relaxed 240 arrangements, and DFT 3 of the lowest that have just those ligands on the adatom, a further I near it and a whole terrace. The lowest that kept those ligands and the terrace in DFT is used, and another form may be lower.", "series": [{"series": "A metal's adatom takes a ligand from the terrace and desorbs (the element that it takes: I; the atoms of that element that it already has: 3; its other ligands, which are O atoms: 0; the atoms of that element on the cell's terrace: 4)", "what_changes": "the metal and its face", "here": "Ti on Ti(0001)"}, {"series": "A metal's adatom takes a ligand from the terrace and desorbs (the metal and its face: Ti on Ti(0001); the atoms of that element that it already has: 3; its other ligands, which are O atoms: 0; the atoms of that element on the cell's terrace: 4)", "what_changes": "the element that it takes", "here": "I"}, {"series": "A metal's adatom takes a ligand from the terrace and desorbs (the metal and its face: Ti on Ti(0001); the element that it takes: I; its other ligands, which are O atoms: 0; the atoms of that element on the cell's terrace: 4)", "what_changes": "the atoms of that element that it already has", "here": 3}, {"series": "A metal's adatom takes a ligand from the terrace and desorbs (the metal and its face: Ti on Ti(0001); the element that it takes: I; the atoms of that element that it already has: 3; its other ligands, which are O atoms: 0)", "what_changes": "the atoms of that element on the cell's terrace", "here": 4}], "method": {"slab": "The slab was cut from the bulk crystal, with 4 atomic layers. The lowest 2 are held at the bulk's places. For this record DFT relaxed all but the 32 held atoms of the slab's 72 (Ti₆₅I₇), in a periodic cell of 11.71 by 11.71 Å at 120° (1.19 nm²) that is 22.5 Å high.", "dft": "Plane-wave PAW DFT, with a cutoff of 510 eV (around which the plane waves fade out), a 3×3 mesh of k-points centred on Γ, Gaussian smearing of 0.2 eV and a dipole correction. Each gas is one molecule in a box, at the same cutoff. Structures were converged on r²SCAN+rVV10's own forces, to 0.03 eV/Å unless a doubt says otherwise, by our optimiser, in which a learned potential only chooses the next point. Each energy is then a single point with a search for lower electronic states, magnetic ones included. That search keeps the metal's magnetic order.", "search": "Paths were searched with the potential PET-MAD (PET-MAD-S 1.6, learned from r²SCAN without spin), with D3(BJ) added. From 4 choices of reacting atoms it relaxed 320 poses with the bonds half made, tried to climb from 4 of them to saddles, and drove the bonds from 104 other starts, and found 0 paths. The choices were of these sorts: with I pulled along the terrace; with I pulled off the terrace. One of the lowest paths was then tried in DFT. Each saddle has a negative curvature in DFT, and was followed down on both sides. A lower path, or another reaction altogether, may exist. Beside those counts, a second search from 42 new starts, with another learned potential, offered DFT one further path. The path that is given came from it. A further search with the first potential set a terrace's I down all around the group, and pulled it in from 2 places where it came to rest. That gave no path, or none that looked clearly better, for DFT to follow. The path leaves out a move of over 1 Å on the terrace. So a learned potential tried 63 hops, turns and uptakes, in search of a whole route, with any minima that the terrace's symmetry or an exchange of like atoms relates taken as one. DFT sized 1 route, by a few steps of relaxation at new minima, and across the proposed modes of new saddles.", "zero_point_terms": "They are harmonic, from the vibrations of 18 atoms at and around the reacting bonds, with all the others held.", "warnings": "The optimiser's points go through the program's interface for dynamics, which can warn of a trajectory's energy whenever the search jumps to an unrelated structure. A real change of electronic state at a given structure shows against its single point, and is then listed as a doubt."}, "known_errors": ["This sort of step hasn't been checked against measurements. In a related check of 14 measured bonds of H, O, Cl and I atoms to metals, r²SCAN+rVV10 overbound by a mean 12% (28% in the four with a halogen), where RPBE erred by 5%.", "In 25 such steps whose site and path were searched again, from other seeds and harder, the barrier moved by a mean 0.09 eV (16%). It fell by 0.1 to 0.2 eV in four, and rose by 0.1 to 0.5 eV in six. ", "Energies are electronic ones, extrapolated to no smearing, with no zero-point, thermal or entropy terms and no spin–orbit coupling. They hold for this slab and coverage, and the slab's size wasn't varied for this case.", "The adatom stands for one that a step edge, an ion or earlier etching has supplied, and the cost of making it isn't included. Real metals often etch through a thicker reacted layer, or as dimers and trimers, which weren't calculated."], "reacting_bonds": {"mechanism_searched": "The adatom binds one more I, which may also stay bound to the terrace. The path ends at the adsorbed TiI₄, if that has a minimum, and the desorption is then given only as an energy.", "bonds_to_form": ["Ti65–I70"], "bonds_free_to_break_or_stay": ["Ti56–I70", "Ti49–I70", "Ti52–I70", "Ti53–I70"]}, "outcome": "One saddle was found on the path. The step's largest rise is from the surface before the step to the products apart. The barrier counts from before a move of 1.8 Å to the path's start, whose own saddle wasn't located. At the path's end the new ligand is on 2 terrace atoms.", "values": [{"quantity": "barrier", "definition": "The energy of the saddle less that of the surface before the step. The path itself starts 0.36 eV above the latter, and no saddle between those two was converged.", "eV": {"r²SCAN+rVV10": 0.47, "RPBE": 0.38}, "zero_point_term_to_add_eV": {"r²SCAN+rVV10": 0.0}}, {"quantity": "reverse barrier", "definition": "The energy of the saddle less that of the path's end.", "eV": {"r²SCAN+rVV10": 0.11, "rev-vdW-DF2": 0.08, "RPBE": 0.08}, "agreement": "The slab's 2 methods with dispersion span 0.03 eV, or 27% of r²SCAN+rVV10's value.", "zero_point_term_to_add_eV": {"r²SCAN+rVV10": -0.01}}, {"quantity": "largest rise", "definition": "Each method's own largest rise from one state to a later one, between the reactants and the products, among the states that it calculated. In r²SCAN+rVV10 it's from the surface before the step to the products apart.", "eV": {"r²SCAN+rVV10": 6.49, "rev-vdW-DF2": 6.66, "RPBE": 3.87}, "agreement": "The slab's 2 methods with dispersion span 0.17 eV, or 3% of r²SCAN+rVV10's value.", "zero_point_term_to_add_eV": {"r²SCAN+rVV10": -0.01}}, {"quantity": "reaction energy", "definition": "The energy of the products apart less that of the surface before the step. It's negative where the step releases energy. The surface after is the lowest of 3 relaxed forms.", "eV": {"r²SCAN+rVV10": 6.49, "rev-vdW-DF2": 6.66, "RPBE": 3.87}, "zero_point_term_to_add_eV": {"r²SCAN+rVV10": -0.01}}, {"quantity": "reaction energy before anything leaves", "definition": "The energy of the path's end less that of the surface before the step. The path's end may not be the adsorbed product's lowest form.", "eV": {"r²SCAN+rVV10": 0.36, "rev-vdW-DF2": 0.27, "RPBE": 0.3}, "zero_point_term_to_add_eV": {"r²SCAN+rVV10": 0.01}}, {"quantity": "desorption energy of what leaves", "definition": "The energy of the products apart less that of the path's end. It includes the surface's relaxation afterwards, and no barrier to it was searched for. The path's end may not be the adsorbed product's lowest form.", "eV": {"r²SCAN+rVV10": 6.13, "rev-vdW-DF2": 6.39, "RPBE": 3.57}, "zero_point_term_to_add_eV": {"r²SCAN+rVV10": -0.02}}, {"quantity": "reaction energy to the lowest adsorbed product found", "definition": "The energy of the lowest adsorbed product of a separate search, to which no path was calculated, less that of the surface before the step. In it the adatom is on 3 terrace atoms, and has I at 2.90 Å (on 2 terrace atoms), I at 2.95 Å (on 3 terrace atoms), I at 2.96 Å (on 3 terrace atoms) and I at 2.99 Å (on 3 terrace atoms).", "eV": {"r²SCAN+rVV10": 0.27, "RPBE": 0.32}}, {"quantity": "desorption energy from the lowest adsorbed product found", "definition": "The energy of the products apart less that of this adsorbed product. No barrier to it was searched for.", "eV": {"r²SCAN+rVV10": 6.22, "rev-vdW-DF2": 6.31, "RPBE": 3.55}}], "rate_constants": {"about": "log₁₀ of rates in s⁻¹ over one saddle at one site, by harmonic transition-state theory. Each takes its method's energies, and r²SCAN+rVV10's quantum vibrations of the atoms that the zero-point terms cover, with those under 50 cm⁻¹ raised to that. The spread is that of the methods with dispersion. It isn't the whole error, since tunnelling, other paths, anharmonic motion and the other atoms' entropy are left out. None is given where a barrier is too low for the theory, or from a molecule that the method binds by under 3kT. They haven't been checked against measurements, and aren't rates of growth or etching.", "tables": [{"of": "From the surface before the step over the saddle. The products lie above this saddle, so the whole step can be far slower.", "rates": [{"celsius": 25, "log10_per_second": {"r²SCAN+rVV10": 4.4, "rev-vdW-DF2": 6.5, "RPBE": 5.8}, "spread_in_decades": 2.1}, {"celsius": 250, "log10_per_second": {"r²SCAN+rVV10": 7.8, "rev-vdW-DF2": 9.0, "RPBE": 8.6}, "spread_in_decades": 1.2}, {"celsius": 600, "log10_per_second": {"r²SCAN+rVV10": 9.6, "rev-vdW-DF2": 10.3, "RPBE": 10.1}, "spread_in_decades": 0.7}]}, {"of": "Backwards from the path's end over the saddle.", "rates": [{"celsius": 25, "log10_per_second": {"r²SCAN+rVV10": 10.6, "rev-vdW-DF2": 11.2, "RPBE": 11.0}, "spread_in_decades": 0.6}, {"celsius": 250, "log10_per_second": {"r²SCAN+rVV10": 11.4, "rev-vdW-DF2": 11.7, "RPBE": 11.6}, "spread_in_decades": 0.3}, {"celsius": 600, "log10_per_second": {"r²SCAN+rVV10": 11.8, "rev-vdW-DF2": 12.0, "RPBE": 11.9}, "spread_in_decades": 0.2}]}]}, "notes": ["In the surface after the step the other adsorbed I atoms are in the lowest arrangement that was relaxed for this record, so the energies to the gas include their rearranging.", "rev-vdW-DF2's values are less sure, since the program warned of the surface before the step, the path's end and the surface after the step (unconfirmed state).", "In rev-vdW-DF2 the atoms' moments differ much from r²SCAN+rVV10's in the surface before the step, the saddle, the path's end and the surface after the step.", "In RPBE the atoms' moments differ much from r²SCAN+rVV10's in the surface before the step, the saddle, the path's end and the surface after the step."], "states": {"about": "All of these are r²SCAN+rVV10's, unless a key names another method. An atom's number is its place in the cell, and a bonded neighbour is any atom within about 1.3 times the sum of the covalent radii, which at a saddle can be a mere contact. Energies count from the surface before the step, with any arriving gas far away. An imaginary wavenumber is from DFT's curvature along a direction that the optimiser's model gave, so its size is a lower limit. Bader's charges are left out where their basins were doubtful, and on a slab with covalent bonds between like atoms, where their signs can mislead. Löwdin's are on another scale, and are too positive by the electrons that their orbitals miss, as their mean shows. Atoms' moments are Hirshfeld's. Where a molecule has no bound empty level, its LUMO is a state of its box. A d band's centre is taken from 10 eV below the Fermi level to 5 eV above. The dipole is the whole cell's, and is positive where its positive end is on top.", "in_order": [{"state": "the surface before the step", "is": "a minimum", "energy_eV": 0.0, "lengths_Å": {"Ti65–I70": 5.2, "Ti56–I70": 3.26, "Ti49–I70": 3.18, "Ti52–I70": 2.79, "Ti53–I70": 2.83}, "bonded_neighbours_Å": {"Ti49": "9 Ti at 2.88 to 3.08, I71 3.00, I67 3.07, I70 3.18", "Ti52": "9 Ti at 2.70 to 3.16, I70 2.79", "Ti53": "9 Ti at 2.77 to 3.16, I70 2.83, I72 3.34", "Ti56": "10 Ti at 2.73 to 3.31, I66 2.99, I70 3.26", "Ti65": "Ti55 2.31, Ti50 3.07, Ti51 3.20, Ti56 3.31, Ti54 3.35, I66 2.78, I67 2.91, I68 3.01", "I70": "Ti52 2.79, Ti53 2.83, Ti49 3.18, Ti56 3.26"}, "loewdin_charges_e": {"Ti49": 0.33, "Ti52": 0.18, "Ti53": 0.27, "Ti56": 0.31, "Ti65": 0.42, "I70": -0.21, "mean of all atoms": 0.15}, "moments_muB": {"cell": 12.05, "Ti49": -1.06, "Ti52": -0.93, "Ti53": -0.7, "Ti56": -0.87, "Ti65": 1.17, "I70": -0.1}, "work_function_eV": 3.67, "d_band_centres_from_the_fermi_level_eV": {"Ti49": 0.81, "Ti52": 1.02, "Ti53": 0.81, "Ti56": 0.92, "Ti65": 1.02}, "cell's_moment_by_method_muB": {"r²SCAN+rVV10": 12.1, "rev-vdW-DF2": 9.3, "RPBE": 14.3}, "dipole_e_Å": 0.28}, {"state": "the path's start", "is": "a minimum", "energy_eV": 0.36, "lengths_Å": {"Ti65–I70": 4.45, "Ti56–I70": 4.03, "Ti49–I70": 3.0, "Ti52–I70": 2.85, "Ti53–I70": 2.8}, "other_bonds_since_the_reactants": "Ti50–I71, Ti55–I67, Ti57–I66 and Ti59–I67 formed, and Ti49–I67, Ti54–Ti65 and Ti58–I69 parted"}, {"state": "the saddle", "is": "a saddle", "energy_eV": 0.47, "lengths_Å": {"Ti65–I70": 3.54, "Ti56–I70": 3.73, "Ti49–I70": 3.54, "Ti52–I70": 2.81, "Ti53–I70": 2.92}, "angles_deg": {"Ti56–I70–Ti65": 43, "Ti49–I70–Ti65": 125, "Ti52–I70–Ti65": 71, "Ti53–I70–Ti65": 96}, "imaginary_wavenumber_per_cm": 46, "bonded_neighbours_Å": {"Ti49": "9 Ti at 2.70 to 3.27, I71 2.83", "Ti52": "9 Ti at 2.73 to 3.18, I70 2.81", "Ti53": "9 Ti at 2.84 to 3.07, I70 2.92, I72 3.24", "Ti56": "10 Ti at 2.68 to 3.07, I66 3.16", "Ti65": "Ti56 2.68, Ti51 2.72, Ti55 2.79, I66 2.85, I68 2.87, I67 2.98", "I70": "Ti52 2.81, Ti53 2.92"}, "loewdin_charges_e": {"Ti49": 0.22, "Ti52": 0.23, "Ti53": 0.3, "Ti56": 0.16, "I70": -0.29, "mean of all atoms": 0.15}, "moments_muB": {"cell": 13.63, "Ti49": -0.83, "Ti52": -0.84, "Ti53": -1.02, "Ti56": -0.15, "Ti65": 1.29, "I70": -0.1}, "work_function_eV": 3.57, "dipole_e_Å": 0.35, "other_bonds_since_the_reactants": "Ti50–I71, Ti55–I67, Ti57–I66 and Ti59–I67 formed, and Ti49–I67, Ti50–Ti65, Ti54–Ti65, Ti55–Ti65 and Ti58–I69 parted"}, {"state": "the path's end", "is": "a minimum", "energy_eV": 0.36, "lengths_Å": {"Ti65–I70": 2.94, "Ti56–I70": 3.46, "Ti49–I70": 4.11, "Ti52–I70": 2.85, "Ti53–I70": 3.01}, "bonded_neighbours_Å": {"Ti49": "9 Ti at 2.71 to 3.23, I71 2.81", "Ti52": "9 Ti at 2.76 to 3.03, I70 2.85", "Ti53": "9 Ti at 2.84 to 2.99, I70 3.01, I72 3.34", "Ti56": "10 Ti at 2.62 to 2.98", "Ti65": "Ti56 2.62, Ti55 2.78, Ti51 2.84, I66 2.90, I70 2.94, I68 2.99, I67 3.01", "I70": "Ti52 2.85, Ti65 2.94, Ti53 3.01"}, "loewdin_charges_e": {"Ti49": 0.19, "Ti52": 0.26, "Ti53": 0.3, "Ti56": 0.13, "Ti65": 0.44, "I70": -0.24, "mean of all atoms": 0.15}, "moments_muB": {"cell": 12.38, "Ti49": -0.9, "Ti52": -0.75, "Ti53": -1.12, "Ti56": -0.06, "Ti65": 1.19, "I70": -0.08}, "work_function_eV": 3.66, "dipole_e_Å": 0.3, "other_bonds_since_the_reactants": "Ti50–I71, Ti55–I67, Ti57–I66 and Ti59–I67 formed, and Ti49–I67, Ti50–Ti65, Ti54–Ti65, Ti55–Ti65, Ti56–I66 and Ti58–I69 parted"}, {"state": "the surface after the step", "is": "a minimum", "bonded_neighbours_Å": {"Ti49": "9 Ti at 2.78 to 3.03, I71 2.87", "Ti52": "9 Ti at 2.78 to 3.03, I71 2.86", "Ti53": "9 Ti at 2.81 to 2.96, I71 2.88", "Ti56": "9 Ti at 2.73 to 2.95"}, "loewdin_charges_e": {"Ti49": 0.24, "Ti52": 0.24, "Ti53": 0.28, "Ti56": 0.19, "mean of all atoms": 0.17}, "moments_muB": {"cell": 3.93, "Ti49": -1.15, "Ti52": -1.15, "Ti53": -1.16, "Ti56": -1.31}, "work_function_eV": 3.91, "cell's_moment_by_method_muB": {"r²SCAN+rVV10": 3.9, "rev-vdW-DF2": 5.7, "RPBE": 3.9}, "dipole_e_Å": 0.11}, {"state": "the leaving gas", "is": "a molecule of TiI₄", "lengths_Å": {"Ti65–I70": 2.54}, "bonded_neighbours_Å": {"Ti65": "I66 2.54, I67 2.54, I68 2.54, I70 2.54", "I70": "Ti65 2.54"}, "bader_charges_e": {"Ti65": 1.68, "I70": -0.42}, "loewdin_charges_e": {"Ti65": 0.82, "I70": -0.16, "mean of all atoms": 0.03}, "homo_lumo_gap_eV": {"r²SCAN+rVV10": 2.63}}]}, "structures": {"about": "Positions in Å of the reacting groups and the atoms that hold them, with the vacuum along +z. The minima and saddles are r²SCAN+rVV10's. The slab is periodic in its plane, so two bonded atoms may be printed a cell apart.", "the path's start": "Ti49 -4.20 11.00 13.04; Ti50 -0.03 3.31 13.33; Ti51 -1.35 5.89 12.81; Ti52 -2.74 8.36 13.02; Ti53 -1.30 11.05 13.07; Ti54 2.90 3.26 12.81; Ti55 1.39 5.83 12.70; Ti56 0.11 8.28 12.85; Ti57 1.49 10.86 13.00; Ti59 4.36 5.84 13.10; Ti60 2.94 8.34 13.02; Ti62 -2.99 3.29 13.03; Ti65 0.21 6.53 14.95; I66 1.52 8.98 15.44; I67 2.37 4.65 15.21; I68 -1.85 4.62 15.37; I70 -2.55 9.99 15.35", "the saddle": "Ti49 -4.17 11.03 12.96; Ti50 -0.03 3.34 13.36; Ti51 -1.36 5.88 12.77; Ti52 -2.75 8.32 12.99; Ti53 -1.34 11.00 13.14; Ti54 2.90 3.29 12.87; Ti55 1.33 5.87 12.72; Ti56 0.11 8.31 12.82; Ti57 1.51 10.84 13.03; Ti59 4.36 5.85 13.09; Ti60 2.99 8.37 12.98; Ti62 -3.01 3.26 13.02; Ti65 -0.04 6.74 14.98; I66 1.72 8.94 15.45; I67 2.15 4.75 15.24; I68 -2.00 4.67 15.34; I70 -2.21 9.49 15.48", "the path's end": "Ti49 -4.21 11.04 12.83; Ti50 -0.03 3.36 13.33; Ti51 -1.34 5.91 12.74; Ti52 -2.85 8.40 13.03; Ti53 -1.39 10.91 13.16; Ti54 2.93 3.28 12.89; Ti55 1.35 5.90 12.70; Ti56 0.01 8.32 12.71; Ti57 1.55 10.81 13.10; Ti59 4.35 5.86 13.07; Ti60 2.91 8.32 13.04; Ti62 -3.00 3.27 13.06; Ti65 0.10 6.96 14.95; I66 2.10 8.95 15.64; I67 2.15 4.77 15.22; I68 -1.95 4.82 15.32; I70 -1.77 9.14 15.56"}, "notes_on_the_results": {"doubts": ["This slab's lowest state is magnetic in r²SCAN+rVV10, and more weakly so in RPBE, which wasn't checked against a measurement."]}, "run_times": ["search for an adatom's site with the learned potential PET-MAD and D3(BJ), 2 runs (72 atoms): 787 to 860 s each on 16 vCPUs (AMD EPYC).", "r²SCAN+rVV10 relaxation, with the learned potential PET-MAD choosing the steps, 11 runs (67 to 72 atoms): 414 to 3,954 s each on 32 vCPUs (AMD EPYC, AMD EPYC 9755, Intel Xeon).", "r²SCAN+rVV10 single point, with a search for lower electronic states, 14 runs (67 to 72 atoms): 268 to 2,246 s each on 32 vCPUs (AMD EPYC, AMD EPYC 9755, Intel Xeon).", "r²SCAN+rVV10 relaxations of a molecule in the DFT code, from several shapes and spins (5 atoms): 228 s on 8 vCPUs (Intel Xeon).", "starts for a second search with the learned potential PET-MAD and D3(BJ), 2 runs (72 atoms): 278 to 283 s each on 8 vCPUs (AMD EPYC).", "searches for saddles and their ends with a learned potential, and not DFT, 7 runs (72 atoms): 2 to 50 s each on one shared H100.", "search for the step's paths with the learned potential PET-MAD and D3(BJ), 2 runs (72 atoms): 1,719 to 2,693 s each on 16 vCPUs (Intel Xeon).", "single points on a second search's paths with the learned potential PET-MAD and D3(BJ) (72 atoms): 69 s on 4 vCPUs (AMD EPYC).", "r²SCAN+rVV10 search for saddles and their ends in the DFT code, with the learned potential PET-MAD choosing the steps (72 atoms): 4,117 s on 32 vCPUs (Intel Xeon).", "relaxations with the learned potential PET-MAD and D3(BJ) (67 atoms): 258 s on 8 vCPUs (AMD EPYC).", "r²SCAN+rVV10 relaxation of a molecule in the DFT code, with the learned potential PET-MAD choosing the steps, 2 runs (5 atoms): 46 to 51 s each on 8 vCPUs (Intel Xeon).", "r²SCAN+rVV10 single point of a molecule in the DFT code, with a search for lower electronic states, 2 runs (5 atoms): 58 to 68 s each on 8 vCPUs (Intel Xeon).", "rev-vdW-DF2 single point of a molecule in the DFT code, with a search for lower electronic states (5 atoms): 164 s on 8 vCPUs (Intel Xeon).", "RPBE single point of a molecule in the DFT code, with a search for lower electronic states (5 atoms): 100 s on 8 vCPUs (Intel Xeon).", "rev-vdW-DF2 single point, with a search for lower electronic states, 2 runs (72 atoms): 380 to 747 s each on 32 vCPUs (AMD EPYC 9755, Intel Xeon 6975P-C).", "RPBE single point, with a search for lower electronic states, 2 runs (72 atoms): 401 to 413 s each on 32 vCPUs (AMD EPYC 9755, Intel Xeon 6975P-C).", "rev-vdW-DF2 single points on 3 structures in the DFT code, with a search for lower electronic states (72 atoms): 2,390 s on 32 vCPUs (Intel Xeon).", "RPBE single points on 3 structures in the DFT code, with a search for lower electronic states (72 atoms): 1,157 s on 32 vCPUs (AMD EPYC).", "r²SCAN+rVV10 force constants by finite differences in the DFT code, 4 runs (67 to 72 atoms): 2,274 to 5,370 s each on 32 vCPUs (AMD EPYC, AMD EPYC 9755, Intel Xeon).", "r²SCAN+rVV10 force constants by finite differences in the DFT code (5 atoms): 521 s on 8 vCPUs (Intel Xeon).", "search for paths from an adatom's other sides with the learned potential PET-MAD and D3(BJ) (72 atoms): 701 s on 16 vCPUs (Intel Xeon).", "relaxations with a learned potential, and not DFT (72 atoms): 1 s on one shared H100.", "r²SCAN+rVV10 rough relaxation of a proposed saddle across its mode in the DFT code, with the learned potential PET-MAD choosing the steps, 4 runs (72 atoms): 838 to 2,092 s each on 32 vCPUs (AMD EPYC 9755).", "r²SCAN+rVV10 rough relaxation of a proposed minimum in the DFT code, with the learned potential PET-MAD choosing the steps, 3 runs (72 atoms): 870 to 2,561 s each on 32 vCPUs (AMD EPYC 9755)."]}